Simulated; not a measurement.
{"formula": "BaGeV2O8", "space_group": "C2/m", "property": "effective masses", "method": {"name": "r²SCAN without spin–orbit coupling or phonons, as the bare bands' conductivity masses, averaged over each edge's carriers at 300 K", "program": "The DFT code and BoltzTraP2 26.3.1"}, "notes": ["A carrier's mass is the harmonic mean over directions.", "The distance to the next band is the least at one k-point, among the states within 0.1 eV of the edge.", "Values are capped at 50 mₑ. A heavier mass is only rough, and the interpolation's noise can make it far too light.", "Coordinates of k are in the reciprocal axes of the conventional cell.", "The remaining notes are on the crystal's structure and ground state.", "In our tests on thirteen oxides of pentavalent V, the gap in r²SCAN was from 13% narrower than the measured one to 30% wider, and more often wider."], "caution": "Some of these results are doubtful; see the notes after them.", "structure": {"cell": {"a": 8.5, "b": 5.482, "c": 7.571, "beta": 94.2}, "sites": [["Ba", "2a", 0, 0, 0], ["Ge", "2c", 0, 0, 0.5], ["V", "4i", 0.3715, 0, 0.7001], ["O", "4i", 0.2184, 0, 0.5456], ["O", "4i", 0.3163, 0, 0.9055], ["O", "8j", 0.0156, 0.2366, 0.3216]], "relaxed_in": "r²SCAN", "starting_structure": "a calculated one, made by putting other elements into a structure from the Materials Project or the Crystallography Open Database and relaxing it with the learned potential PET-OMat"}, "values": {"electron_mass_mₑ": 3.6, "electron_masses_by_direction_mₑ": {"along b": 1.5, "at 2° from a": 6.9, "at 2° from the normal to the ab plane": "over 50"}, "electron_density_of_states_mass_mₑ": 9.5, "effective_density_of_conduction_states_at_300_K_per_cm3": 7.4e+20, "conduction_bottom_at": "near k = (0, 0.63, 0)", "distance_to_the_next_conduction_band_eV": 0.32, "hole_mass_mₑ": 2.7, "hole_masses_by_direction_mₑ": {"along b": 1.2, "at 8° from a": 4.2, "at 8° from the normal to the ab plane": 18}, "hole_density_of_states_mass_mₑ": 3.9, "effective_density_of_valence_states_at_300_K_per_cm3": 1.9e+20, "valence_top_at": "zone-boundary point k = (0, 0, 0.5)", "distance_to_the_next_valence_band_eV": 0.22}, "ground_state": {"method": "r²SCAN", "program": "dft", "energy_above_hull_meV_per_atom": 0, "magnetic_order": "none"}, "notes_on_the_results": {"notes": ["Electrons, whose edge lies at a point near k = (0, 0.63, 0): 1.50 mₑ along b, 6.90 at 2° from a and 59 at 2° from the normal to the ab plane, with a harmonic mean of 3.63. Their density-of-states mass, with all bands and valleys, is 9.51 mₑ. At the edge's own wavevector, the next band lies 0.46 eV higher. Among the states within 0.1 eV of the edge, that vertical distance falls to about 0.32 eV."], "on_the_method": {"known_error": "We have no test on bands as narrow as its electrons', whose masses depend strongly on the functional, and whose real carriers often hop as small polarons, while in our tests the holes' masses of nine semiconductors were 13% off HSE06's."}}, "run_times": {"this_property": ["r²SCAN single point with band energies, 2 runs (12 atoms, 63 k-points): 10 s (bands at 1 k-point) and 18 s (bands at 88 k-points) on 4 vCPUs (AMD EPYC).", "r²SCAN single point with band energies, 4 runs (12 atoms, 63 k-points): from 13 s (bands at 264 k-points) to 20 s (bands at 320 k-points) on 16 vCPUs (AMD EPYC), summing to 68 s.", "BoltzTraP2, band interpolation and Boltzmann transport (12 atoms, 6 bands, 604 irreducible k-points): 11 s on 4 vCPUs (AMD EPYC).", "Together these used 21 vCPU-minutes."]}}